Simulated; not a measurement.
{"formula": "LaTa3O9", "space_group": "Pnma", "property": "point defect", "of": {"defect": "F on O's site", "site": ["O", "4c", 0.4364, 0.25, 0.5204]}, "method": {"name": "r²SCAN supercell at one k-point, searched from several starting structures in PBEsol, corrected for its size, and set against HSE06's band edges", "program": "VASP 6.6.1, with our DFT code for the band edges and the permittivity, and pydefect 0.10.1 for the correction", "known_error": "Twenty donors' levels were 0.15 eV from measured ones on average, but the seven deeper than 0.1 eV were 0.4 off and the worst 1.4; formation energies were 0.5 eV off for Schottky and Frenkel pairs, nearly all in halides, and a like calculation of neutral oxygen vacancies was 0.8 eV off."}, "notes": ["Only the nearest neighbours are listed, so longer bonds may be left out. In such a compound of Ta, HSE06's gap may be too wide as well as too narrow, and the levels' depths err with it. The edges' error also passes into the formation energies of charged states, and of those with a shallow or localised carrier.", "The remaining notes are on the crystal's structure and ground state.", "In a wide-gap oxide of Ti, V, Nb, Ta, Mo or W, the gap in r²SCAN is typically 0 to 15% below the measured edge of absorption, by our tests."], "caution": "Some of these results are doubtful; see the notes after them.", "values": {"host_band_gap_eV": 4.29, "stable_charges": [1, 0], "further_charges_may_be_stable": true, "transition_levels": [{"charges": "+1/0", "above_valence_band_eV": null, "below_conduction_band_eV": null}], "formation_energy_with_fermi_level_at_valence_band_top_eV": {"+1": -3.08, "0": null}, "formation_energy_with_fermi_level_in_mid_gap_eV": -0.93, "growth_for_these_energies": {"favours_the_defect": "most", "chemical_potentials_from_elements_at_0_K_eV": {"F": -4.77, "O": -4.37}, "in_equilibrium_with": ["solid LaTa₇O₁₉ from the Materials Project", "solid LaF₃ from the Materials Project", "solid Ta₄O₅ (structure by analogy)"]}, "unpaired_electrons": {"+1": 0, "0": 1}}, "structure": {"cell": {"a": 6.589, "b": 7.685, "c": 12.528}, "sites": [["La", "4c", 0.0486, 0.25, 0.5231], ["Ta", "4a", 0, 0, 0], ["Ta", "8d", 0.2188, 0.0022, 0.2836], ["O", "4c", 0.1918, 0.25, 0.3186], ["O", "4c", 0.2938, 0.25, 0.7959], ["O", "4c", 0.4364, 0.25, 0.5204], ["O", "8d", 0.0271, 0.0327, 0.1565], ["O", "8d", 0.0899, 0.017, 0.6657], ["O", "8d", 0.2165, 0.5278, 0.4568]], "relaxed_in": "r²SCAN", "starting_structure": "a measured one from the Crystallography Open Database"}, "ground_state": {"method": "r²SCAN", "program": "our DFT code", "energy_above_hull_meV_per_atom": 0, "magnetic_order": "none"}, "notes_on_the_results": {"notes": ["Charges from +1 to −1 were calculated, in a supercell of 104 atoms whose images lie 10.1 Å apart. There, at one mean-value k-point, away from Γ, VASP relaxed eleven defect structures with PBEsol, and then, with r²SCAN, the best at each charge that the defect held. A relaxation stops, often at its first step in the second functional, once it is predicted to gain under 4 meV more in the first or 8 meV in the second, and that gain is counted. One that runs out of steps may have up to 50 meV left. The size correction (after Kumagai and Oba) uses a static permittivity taken as 30 to over 200 by axis. In our DFT code's perturbation theory with r²SCAN a polar vibration is too near zero in frequency to fix the permittivity, and that vibration is taken as real and very soft. Of three sites it is on the one that is lowest at a charge of +1, by 0.11 and 0.16 eV in PBEsol. Its other charges were started only there, and on another site its levels may differ. Of the six sites that O has, only three were calculated.", "Aligned by the mean electrostatic potential, HSE06's valence-band top lies 0.69 eV below r²SCAN's, and its conduction-band bottom 0.33 eV above r²SCAN's, whose gap is 3.28 eV with the supercell's settings. These values leave out spin–orbit coupling, which narrows the ground state's gap by 0.03 eV. Unless it is said below, a deep level stays put while those edges move, so its depth changes by that edge's shift.", "It isn't known whether the defect can turn negative.", "At a charge of +1, it has 2 Ta at 2.15 Å and 1 La at 2.62 Å, where O had 2 Ta at 1.98 Å and 1 La at 2.56 Å. At a charge of 0 the defect has the localised electron. 40% of its orbital is on one Ta, with 27% in all on two more Ta nearby. The first Ta's 6 bonds to O, of 1.94 to 2.01 Å, change by between −0.01 and +0.03 Å.", "The following capture's numbers are only for information, and aren't settled, since the energy of one of its two charges isn't. At a charge of 0 the defect can capture a hole from the valence-band top, which frees 4.08 eV. The atoms then move, by 1.3 amu^½ Å in mass-weighted distance, and give 0.44 eV to phonons, so the emission peaks at 3.64 eV. Of that relaxation, 0.25 eV is the correction for the cell's size, mostly for the ions' polarisation beyond it. The motion and its forces are only those within the cell. By the forces that set off that motion, the phonons' mean energy is 80 meV, and so the Huang–Rhys factor is 5.5. That makes the band 0.44 eV wide at half its height in the cold, and 0.46 eV at 300 K. The two states' parabolas cross 7.4 eV up, which is the classical barrier to capture without light. Any error in HSE06's gap passes into these energies.", "At a charge of −1 the extra electrons spread widely from each of the search's usual starting structures that settled in PBEsol, whose conduction band lies too low. A DX centre isn't ruled out.", "At a charge of 0 the electron is loosely trapped. In our tests such ones came out up to 1.1 eV deeper than in HSE06, so that charge's energy and levels aren't settled.", "These numbers aren't settled, and are only for information. With the Fermi level at the valence-band top, the formation energy came out at 1.00 eV at a charge of 0. A localised carrier's energy is from an orbital of the distorted cell without it, and moves with its band edge from r²SCAN to HSE06. Counted from the valence-band top, the runs put the level (+1/0) at 4.08 eV.", "F₂ and O₂ are taken as no richer than at 1000 K and 1 bar, and all else is at 0 K. With the Fermi level less than 3.08 eV above the valence-band top its energy is below zero, so it would form until it had pushed the Fermi level back.", "Another form of this crystal is 4 meV per atom lower, so this one may be unstable to a distortion that this supercell can't hold."]}, "run_times": {"this_property": ["Our DFT code, r²SCAN single point (52 atoms, 18 k-points): 13 s on 16 vCPUs (AMD EPYC).", "Our DFT code, HSE06 single point (52 atoms, 8 k-points): 3.9 min on 16 vCPUs (AMD EPYC).", "Our DFT code, r²SCAN single point with band energies (52 atoms, 32 k-points, bands at 4 k-points): 14 s on 16 vCPUs (AMD EPYC).", "Our DFT code, r²SCAN DFPT Γ-point phonons, permittivity and Born charges with their ground state (52 atoms, 18 k-points, further k-points of its own for the field's response): 5.3 min on 16 vCPUs (AMD EPYC).", "Our DFT code, r²SCAN DFPT Γ-point phonons with their ground state (52 atoms, 72 k-points): 11 min on 16 vCPUs (AMD EPYC).", "pydefect, finite-size charge corrections, 13 runs: 2 to 5 s each on 4 vCPUs (AMD EPYC), summing to 50 s.", "Its runs, timed or not, include those on the perfect crystal, and any on an element, but not those behind its hull of competing phases."]}}